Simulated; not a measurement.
{"formula": "Mg2V4O9", "space_group": "C2/c", "property": "surface energy and work function", "of": {"face": "(0 0 1)", "terminations": ["Mg, with 3 O at 0.89 Å beneath it as cut", "V, with 3 O at 0.88 Å and V at 1.75 Å beneath it as cut"]}, "method": {"name": "r²SCAN on a slab", "program": "dft", "known_error": "In our r²SCAN tests on four faces of Fe and Ni, work functions were 0.25 to 1.0 eV too low, and Fe's mean surface energy matched measurement; other magnets' are untested."}, "notes": ["The slab was started in the crystal's magnetic order, and no other was tried at the face.", "The surface stress is rough: in our test on one face of a metal, it went from 0.8 to 1.9 N/m with the mesh and the thickness.", "The moments are sizes, for each element's outermost atoms, however deep those lie. Each is within a sphere whose radius is about 0.4 of its atom's shortest bond, so a change in that bond at the face changes the value by that alone.", "The cut breaks 13.9 Mg–O (2.12 to 2.17 Å) and 13.9 V–O (2.06 to 2.08 Å) bonds per nm², for the two new faces together.", "The slab's two sides differ, so its energy and stress are their means, and any pair of numbers is in the order of the terminations.", "The slab's atoms weren't shaken in DFT, so any distortion that orders the orbitals at the face may have been missed. In our tests with a U on six faces whose ions have a choice of orbitals, shaking lowered two surface energies, by 12 and 23%.", "The slab is bare and stoichiometric. A learned potential (PET-OMat) chose its cut and starting positions, from which r²SCAN relaxed it, with its middle held. A reconstruction may have been missed, and no other thickness was tried.", "The remaining notes are on the crystal's structure and ground state.", "Without a U, r²SCAN can turn an insulating oxide or halide with moments into a metal.", "r²SCAN can give a metal moments that are too large, or that the real one lacks, and can choose the wrong order."], "caution": "Some of these results are doubtful; see the notes after them.", "structure": {"cell": {"a": 8.646, "b": 4.998, "c": 13.709, "beta": 90.32}, "sites": [["Mg", "8f", -0.0015, 0.0086, 0.3528], ["V", "8f", 0.1623, 0.5058, 0.0176], ["V", "8f", 0.1648, 0.4885, 0.8139], ["O", "4e", 0, 0.3244, 0.25], ["O", "8f", 0.0079, 0.3557, 0.9163], ["O", "8f", 0.163, 0.1605, 0.7509], ["O", "8f", 0.1733, 0.2083, 0.4177], ["O", "8f", 0.1881, 0.1605, 0.0804]], "relaxed_in": "r²SCAN", "starting_structure": "a calculated one from the Alexandria database", "slab": {"atoms": 30, "thickness_A": 13.7, "surface_cell": {"a": 5.0, "b": 4.99, "gamma": 120.0}}}, "values": {"mean_surface_energy_J_per_m2": 1.29, "work_function_eV": [2.92, 3.7], "mean_tensile_surface_stress_averaged_over_directions_N_per_m": -2.2, "outer_atoms_move_out_from_slab_middle_A": [{"Mg": -0.61}, {"V": -0.4}], "moment_within_spheres_of_topmost_atoms_μB": [{"V": 0.72}, {"V": 0.98}], "their_moment_within_spheres_in_the_crystal_μB": [{"V": 1.13}, {"V": 1.19}]}, "ground_state": {"method": "r²SCAN", "program": "dft", "energy_above_hull_meV_per_atom": 23, "magnetic_order": "ferromagnetic"}, "notes_on_the_results": {"notes": ["Relaxed in a learned potential, the crystal itself gains a little by distorting, which may have lowered this surface energy by up to 0.11 J/m².", "In r²SCAN+U (U = 1 eV on V) the crystal is a metal. Here it's relaxed and cut without the U, which our slabs keep only for closed shells, or for magnets with a clear gap. The slab's d or f electrons may still have settled in other orbitals than the crystal's, which isn't checked directly."]}, "run_times": {"this_property": ["The learned potential PET-OMat, first guess at the structure, which DFT may not use (30 atoms): 10 s on 4 vCPUs (AMD EPYC).", "The learned potential PET-OMat, screening and relaxations of candidate slabs, 4 runs: from 1.8 min (at most 96 atoms, 1 face) to 7.1 min (at most 96 atoms, 11 faces) on 16 vCPUs, summing to 17 min.", "r²SCAN relaxation in a fixed cell, 4 runs (spin-polarised, cell with vacuum): from 2.6 min (30 atoms, 64 k-points, 8 steps) to 12 min (90 atoms, 24 k-points, 18 steps) on 16 vCPUs (AMD EPYC), summing to 29 min.", "r²SCAN single point, 7 runs (spin-polarised): from 81 s (30 atoms, 605 k-points) to 6.6 min (90 atoms, 44 k-points, cell with vacuum) on 16 vCPUs (AMD EPYC), summing to 22 min.", "Together these used 18 vCPU-hours.", "These runs were for 4 cuts of its faces together."]}}